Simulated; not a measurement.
{"formula": "Al0.25Zr0.75B2", "space_group": "P6/mmm", "property": "random alloy", "of": {"alloy": "Al1-xZrxB2", "x": 0.75}, "method": {"name": "r²SCAN on a special quasirandom cell of 60 atoms, at 0 K and without the entropy of mixing", "program": "The DFT code, and icet 4.0 for the arrangement", "known_error": "We have no test on such alloys, and in our tests on eight alloys of two metals, the mixing energy missed the measured or fitted one by 17 meV per atom on average, and by 48 in Cu–Au."}, "notes": ["Neither end member was found to have moments, and the cell was calculated without spin.", "The distances are means over each shared site's 12 nearest atoms."], "values": {"mixing_energy_meV_per_atom": 49.3, "interaction_parameter_eV_per_shared_site": 0.788, "formation_energy_eV_per_atom": -0.759, "density_g_per_cm3": 5.41, "volume_Å3_per_atom": 9.91, "volume_above_vegards_law_percent": 1.1, "mean_nearest_neighbour_distances_Å": {"Al–B": 2.5, "Zr–B": 2.53}}, "structure": {"cell": {"a": 3.116, "c": 3.535}, "sites": [[{"Al": 0.25, "Zr": 0.75}, "1a", 0, 0, 0], ["B", "2d", "1/3", "2/3", 0.5]], "relaxed_in": "r²SCAN", "starting_structure": "one between the relaxed AlB2 and ZrB2, both begun in the structure of AlB2, which is a calculated one from the Materials Project"}, "ground_state": {"method": "r²SCAN", "program": "dft", "energy_above_hull_meV_per_atom": 54}, "notes_on_the_results": {"notes": ["Among measured and predicted phases the hull is of ZrB2 (P6/mmm), Al23B50 (P-1) and Al, and lies 5 meV per atom below the end members in this structure, from which the mixing energy is taken.", "The mixing energy takes the end members on the cell's own k-points, and would be 49.2 meV per atom with them on their usual meshes. In our tests on small cells of metals, the k-points left errors of up to 4 meV per atom in the mixing energy.", "The structure is the supercell's average, in AlB2's symmetry, and the atoms lie up to 0.06 Å from its sites. A learned potential took the relaxation's first steps, and DFT finished it.", "The formation energy is relative to fcc Al, ω-Zr (lower in r²SCAN than its usual form) and α-rhombohedral B."]}, "run_times": {"this_property": ["r²SCAN single point, 3 runs (3 atoms): from 3 s (1,584 k-points, spin-polarised, light settings) to 5 s (448 k-points, spin-polarised) on 4 vCPUs (Intel Xeon), summing to 12 s.", "r²SCAN relaxation, 2 runs (3 atoms): 5 s (1,764 k-points, 5 steps) and 16 s (9,680 k-points, 7 steps) on 4 vCPUs.", "r²SCAN single point with band energies (3 atoms, 2,028 k-points, bands at 580 k-points): 11 s on 4 vCPUs (AMD EPYC 7R43).", "The learned potential PET-MAD, first guess at the structure, which DFT may not use (3 atoms): 10 s on 4 vCPUs (Intel Xeon).", "r²SCAN single point, 7 runs (3 atoms): from 2 s (1,210 k-points, light settings) to 34 s (3,600 k-points) on 4 vCPUs (AMD EPYC), summing to 77 s.", "r²SCAN single point (60 atoms, 180 k-points): 2.1 min on 16 vCPUs (AMD EPYC).", "r²SCAN relaxation, 4 runs (3 atoms): from 3 s (648 k-points, 2 steps) to 8 s (8,379 k-points, 5 steps) on 4 vCPUs (AMD EPYC), summing to 21 s.", "r²SCAN relaxation (60 atoms, 4×4×4 k-mesh, 5 steps): 83 s on 16 vCPUs (AMD EPYC).", "r²SCAN single point with band energies (3 atoms, 1,584 k-points, bands at 500 k-points): 7 s on 4 vCPUs (AMD EPYC).", "The learned potential PET-MAD, relaxations of the shaken end members, with the choice of their supercell (60 atoms): 26 s on 4 vCPUs (Intel Xeon).", "icet and the learned potential PET-MAD, search for a special quasirandom structure, and its relaxation to start DFT from (60 atoms): 32 s on 4 vCPUs (Intel Xeon).", "Together these used 71 vCPU-minutes.", "Its runs, timed or not, include those on its pure end members."]}}